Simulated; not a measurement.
{"material": "amorphous Ga₁₂Te₈₈", "family": "selector and phase-change alloys", "design": {"base": "Te", "second": "Ga", "second_percent": 12, "third": null, "third_percent": 0, "fourth": null, "fourth_percent": 0}, "nominal_atomic_percent": {"Ga": 12.0, "Te": 88.0}, "method": "One cell of this glass. A learned potential (a NEP) made a melt of about 100 atoms at 1400 K. The DFT code then cooled it on r²SCAN+rVV10's own forces, from 1200 to 300 K at 14 K/ps under 0.3 GPa, at Γ, with large-core PAW datasets, a cutoff of 300 eV, a smearing of 0.15 eV, steps of 12 fs and a loose convergence of the electrons. It then relaxed the atoms and the volume at 0 K, with its usual datasets. One cell's values scatter about the glass's. The load was chosen to bring six trial glasses near their measured densities when a learned potential cooled them. So fast a quench leaves more disorder than a real glass has, and the composition may really crystallise or unmix. The DFT code calculated the cells in r²SCAN+rVV10 at Γ, without spin. A cell counts as relaxed if no force is over 0.15 eV/Å. A learned potential proposes how the ions follow a strain or a field, and directions in which it slides are pinned. That can leave one cell's modulus a fifth too high. The moduli are Voigt's averages, an upper bound. Neighbours are counted within 0.4 Å of the sum of their covalent radii but not across four-membered rings, and their means are over the atoms. The mean bond length averages each kind of bond's median. The formation energy is from the elements' crystals, in the same build and at the same cutoff but on their own k-meshes, with no correction. The electrons' responses are plain r²SCAN's. ε∞ and the Born charges are by perturbation theory, on a shifted 2×2×2 mesh. The spectrum is the DFT code's, of independent electrons on a 2×2×2 mesh, with the empty bands raised by HSE06's shift. Tauc's line is fitted where α is 100,000 to 400,000 per cm. The index is at 1550 nm, from that spectrum alone. The index leaves out the defects' absorption, below the Tauc gap or under 0.25 eV in r²SCAN. A nearly gapless cell's index can be a fifth from the others'. In plain r²SCAN this cell's gap is 0.55 eV at Γ, but 0.30 eV on the spectrum's mesh, so a gap at Γ overstates its band gap.", "check_against_measurements": "None of these values has been checked against measurements.", "atoms_in_the_cell": {"Ga": 12, "Te": 88}, "density_g_per_cm3": 5.563, "youngs_modulus_gpa": null, "mean_coordination": 2.58, "mean_bond_length_angstrom": 2.775, "formation_energy_ev_per_atom": -0.004, "static_dielectric_constant": 32.295, "refractive_index": 4.695, "tauc_gap_ev": 0.598, "bulk_modulus_gpa": null, "shear_modulus_gpa": null, "electronic_dielectric_constant": 17.892, "hse06_gap_between_levels_at_gamma_ev": 0.83, "failures": [], "structure_relaxed_by_dft": {"cubic_cell_side_angstrom": 15.328, "positions_angstrom": {"Ga": [[8.254, 1.778, 14.26], [12.199, 13.236, 2.859], [0.475, 9.166, 13.761], [11.581, 3.58, 12.568], [14.519, 5.725, 5.774], [0.712, 4.051, 2.529], [8.793, 1.613, 6.544], [6.562, 10.01, 3.069], [0.943, 1.559, 7.07], [1.322, 14.169, 9.584], [4.786, 11.362, 12.845], [9.661, 5.617, 0.195]], "Te": [[10.437, 11.807, 15.171], [1.22, 14.345, 7.009], [2.783, 13.004, 12.583], [15.015, 10.502, 7.841], [4.437, 9.173, 1.769], [3.907, 4.422, 4.535], [3.744, 11.524, 8.43], [10.753, 12.083, 7.368], [8.113, 15.074, 0.65], [10.94, 0.402, 5.412], [7.239, 2.097, 4.473], [14.874, 12.9, 14.879], [10.076, 12.986, 4.503], [8.698, 9.353, 1.615], [15.189, 4.678, 10.785], [1.742, 14.531, 1.617], [7.662, 9.197, 5.35], [0.446, 6.952, 15.249], [7.255, 6.144, 14.517], [14.196, 3.606, 13.239], [1.718, 11.087, 15.033], [6.037, 11.858, 15.14], [14.023, 1.182, 1.384], [5.358, 7.295, 7.669], [2.423, 3.52, 0.691], [10.137, 10.004, 4.062], [10.968, 1.713, 10.9], [10.135, 3.784, 7.175], [7.775, 13.405, 13.434], [12.781, 7.672, 5.574], [5.757, 6.537, 4.955], [3.802, 14.423, 10.332], [12.361, 10.92, 1.659], [12.365, 6.925, 2.862], [14.584, 0.073, 10.658], [11.427, 0.064, 1.423], [3.051, 8.876, 7.677], [7.484, 0.382, 8.399], [7.934, 4.616, 11.183], [2.436, 5.643, 12.669], [15.058, 11.318, 4.461], [5.4, 14.923, 6.782], [0.701, 2.036, 4.395], [7.127, 9.165, 14.46], [3.419, 9.254, 4.413], [10.996, 6.087, 11.937], [12.792, 4.242, 9.366], [4.499, 8.772, 13.119], [2.552, 11.838, 4.261], [15.019, 8.14, 2.285], [8.704, 5.56, 8.702], [11.018, 9.487, 10.484], [14.74, 0.778, 13.425], [13.705, 12.334, 12.178], [0.569, 6.175, 8.0], [4.111, 14.735, 15.148], [11.503, 7.096, 14.485], [4.554, 1.32, 12.989], [6.833, 9.155, 10.6], [13.338, 9.722, 13.065], [1.172, 6.24, 3.964], [14.554, 13.954, 3.796], [13.679, 2.093, 7.76], [11.182, 12.266, 10.249], [6.22, 5.536, 1.779], [6.657, 11.931, 11.013], [6.292, 12.18, 6.529], [1.828, 8.216, 11.653], [11.939, 13.953, 14.13], [3.074, 0.494, 3.713], [4.092, 5.829, 10.281], [9.45, 5.731, 2.854], [13.422, 3.907, 2.01], [5.986, 3.083, 14.458], [13.948, 8.117, 8.729], [5.518, 3.515, 10.33], [9.427, 2.917, 3.03], [10.42, 3.132, 14.907], [12.044, 14.534, 7.678], [8.886, 9.289, 8.735], [2.393, 3.239, 8.365], [13.33, 3.39, 5.146], [1.252, 11.4, 10.092], [5.633, 0.553, 1.892], [8.587, 0.638, 11.922], [5.814, 12.496, 3.812], [4.638, 2.957, 6.768], [3.589, 6.116, 1.046]]}}, "notes_on_the_results": {"why_null": "Values of youngs_modulus_gpa, bulk_modulus_gpa and shear_modulus_gpa that aren't known to be sound are left out."}, "run_times": ["melt and quench on a learned NEP in LAMMPS, and an anneal on PET-MAD-S 1.6, of which only 4 hot melts are used here, 6 runs (100 atoms): 966 to 1,057 s each on 4 vCPUs (AMD EPYC).", "r²SCAN+rVV10 dynamics in the DFT code, for one of a quench's four stages, 16 runs (100 atoms): 153 to 237 s each on one H100.", "r²SCAN+rVV10 relaxation, 4 runs (100 atoms): 172 to 273 s each on 8 vCPUs (AMD EPYC).", "r²SCAN optical spectrum and HSE06 levels in the DFT code, 4 runs (100 atoms): 355 to 518 s each on 16 vCPUs (Intel Xeon).", "r²SCAN+rVV10 elastic constants in the DFT code, with the ions' moves proposed by the learned potential PET-MAD-S 1.6, 4 runs (100 atoms): 226 to 382 s each on 16 vCPUs (AMD EPYC, Intel Xeon).", "r²SCAN response to a field in the DFT code, 4 runs (100 atoms): 23 to 36 s each on one H100.", "r²SCAN+rVV10 force constants in the DFT code, along moves proposed by the learned potential PET-MAD-S 1.6, 4 runs (100 atoms): 139 to 297 s each on 16 vCPUs (AMD EPYC, Intel Xeon)."]}